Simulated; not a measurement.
{"formula": "Ba8Au2Si", "space_group": "Cm", "property": "Bader charges", "method": {"name": "r²SCAN, with Bader's analysis of the density", "program": "our DFT code", "known_error": "In our tests on over 100 crystals, our DFT code's and VASP's mean charges of an element differed by 0.01 e in the median, and by about 0.3 e at most, in perchlorates, where our DFT code's match a calculation with all the electrons."}, "notes": ["Sites are numbered by element in the order of the structure's list, and are given only where an element's atoms differ by 0.05 e or more.", "A Bader charge is not an oxidation state: in a salt it's usually smaller, and in an alloy it also counts how the atoms share the space.", "Our own script averages the atoms' charges, and gives any maximum of the density on a bond between two like atoms of a non-metal or metalloid to those atoms.", "Electrons between the atoms, as in an electride, count as an atom's unless the density has a maximum there.", "The values leave out spin–orbit coupling."], "caution": "The crystal's structure or ground state is in some doubt; see the notes after the results.", "values": {"mean_charges_e": {"Ba": 0.74, "Au": -1.84, "Si": -2.2}, "charges_of_unlike_sites_e": {"Ba1": 0.96, "Ba2": 0.83, "Ba3": 0.61, "Ba4": 0.73, "Ba5": 0.71}, "mean_basin_volumes_Å3": {"Ba": 45.5, "Au": 52.5, "Si": 51.0}}, "structure": {"cell": {"a": 9.881, "b": 14.099, "c": 7.864, "beta": 108.24}, "sites": [["Ba", "2a", 0, 0, 0], ["Ba", "2a", 0.2955, 0, 0.5866], ["Ba", "4b", 0.1427, 0.3134, 0.7672], ["Ba", "4b", 0.3498, 0.3651, 0.3875], ["Ba", "4b", 0.4355, 0.1415, 0.1423], ["Au", "4b", 0.1503, 0.177, 0.2995], ["Si", "2a", 0.6605, 0, 0.0297]], "relaxed_in": "r²SCAN", "starting_structure": "a calculated one from the Alexandria database"}, "ground_state": {"method": "r²SCAN", "program": "our DFT code", "energy_above_hull_meV_per_atom": 91, "magnetic_order": "antiferromagnetic", "kind_of_order_is_decided_in_this_method": false}, "notes_on_the_results": {"notes": ["The remaining notes are on the crystal's structure and ground state.", "The magnetic order is undecided, since the lowest states are too close to rank with confidence. Only some starts reach its moments, and DFT often gives such a metal moments that the real one lacks, so this one's may not be real."]}, "run_times": {"this_property": ["Our DFT code, r²SCAN single point with Bader charges (22 atoms, 100 k-points, spin-polarised): 33 min on 16 vCPUs (Intel Xeon)."]}}